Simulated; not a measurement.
{"what": "The passage of one Cu atom through graphene with a four-atom hole (one C and its three neighbours).", "series": ["Metals through graphene with a four-atom hole (one C and its three neighbours) (the metal changes)", "Cu through openings in graphene (the opening changes)"], "method": "Plane-wave PAW DFT in our DFT code, with a smooth cutoff about 450 eV, Gaussian smearing of 0.05 eV, a dipole correction and a search for lower electronic states at each minimum and top. Structures, and every value that names no other method, are from r²SCAN+rVV10 on a shifted 2×2 k-mesh, at its own lattice constant. The values of HSE06+rVV10, rev-vdW-DF2, RPBE are single points at those structures, and not their own minima or saddles. HSE06's rVV10 has our DFT code's own fitted damping. RPBE has no dispersion. Each value under energies includes the change that r²SCAN+rVV10 gave on a shifted 4×4 k-mesh. The periodic cell is neutral, with one guest, and the sheet free-standing, with no substrate, metal film or field. Energies are static, with no zero-point or thermal terms, and with collinear spin and no spin–orbit coupling.", "search": "The learned potential PET-MAD-S 1.6 proposed the structures: it dropped the atom on up to ten spots of each face (or of one, where they're alike) and put it at 16 random places in the sheet, all within 3.0 Å of the defect's middle. The minima and tops given here were then relaxed in r²SCAN+rVV10, with every atom free and the cell fixed, the tops by a climbing elastic band. The atom was also dropped into the widest channel in r²SCAN+rVV10 itself. The path is the lowest over all those hops, which may be joined through copies by symmetry. Hops that looked far lower than the highest weren't climbed. No path was tried on which the atom stays behind in place of one of the sheet's, so a lower route may exist.", "lab_check": "The barriers are unchecked, as we found no measured one for a metal's passage through a known opening. Against related measurements, mostly on supported sheets or bulk crystals, r²SCAN+rVV10 missed two of our marks. Taking a top under the free atom's energy plus 0.3 eV as passable, it gave 4 of 5 reported outcomes (3 of them inferred with DFT's help), but not the only one that was blocked, Au at bilayer silica. For K on graphene it gave a binding 46% (0.46 eV) stronger, and a height just over 7% lower, than those on graphite, against marks of 25% and 7%. It met our marks on 6 bond lengths in graphene's holes (1.2% off on average; 4 are EXAFS fits of N-doped carbon powders) and on adatoms' sites and magnetism (5 of 6 right, but not Co's site).", "known_errors": "The search can miss a lower path or minimum. A second one, with other random starts and twice the effort, moved 5 of 58 random cases' barriers by over 0.1 eV: one down by 0.4 eV (53%), and four up by 8 to 14%. Another learned potential led DFT to a barrier over 0.1 eV lower in 2 of 27 (by 4 to 5%), and to such a deeper minimum in 1 of 28 (by 7% of its binding). Cells about twice as large moved 10 barriers by 0.05 eV on average (1.5% of their mean, but 45% of the smallest), and their binding energies by up to 7%, though the cases that depend most on the k-mesh weren't among them. In 4 cases VASP, on the same structures, differed by up to 0.02 eV in the barrier (at most 8%) and up to 0.13 eV in the binding energy (29% of that one).", "definitions": "A minimum counts if the guest has pulled none of the sheet's atoms from its place and lies within 3.8 Å of the defect's axis, or else only where no other was found. A landing is the lowest such one that an atom dropped from that side relaxed into, which can lie within the sheet, or at which the proposed paths stopped at over 0.5 Å from the middle on that side, if the way from there has the same top. A barrier is the path's top over that landing, so it leaves out the energy to get away again afterwards. The binding energy is the free atom's and the empty sheet's, less that of the deepest minimum that counts, which needn't lie on the path. A height is over the sheet's middle plane, as that lies about the atom. The solid metal is fcc Cu.", "empty_sheet": {"cell": "C68", "unstrained_lattice_constant_A": 2.455, "faces_are_alike": true, "widest_straight_channel_radius_to_the_nuclei_A": 2.25, "buckling_A": 0.0, "cell_moment_muB": {"r²SCAN+rVV10": 1.0, "HSE06+rVV10": 1.0, "rev-vdW-DF2": 0.0, "RPBE": 0.0}, "about_the_moments": "On the finer k-mesh r²SCAN+rVV10 gives the cell 1.22 μB, so these moments, and the splitting of any levels, come partly from the coarser one.", "work_function_of_the_upper_face_eV": 4.84, "about": "This is the lowest form that was found from starts near the plain cut. One whose atoms have hopped to other sites could be lower.", "largest_move_as_the_opening_relaxed_A": 0.43}, "free_atom_moment_muB": {"r²SCAN+rVV10": 1.0, "HSE06+rVV10": 1.0, "rev-vdW-DF2": 1.0, "RPBE": 1.0}, "outcome": "From above the atom relaxes as far as it does from below, so no barrier was found on the way in. What holds it back is the depth of its minimum. In r²SCAN+rVV10 the opening holds the atom 2.1 eV more tightly than the perfect sheet does, so getting away costs more than passing.", "energies": {"barrier_from_above_eV": {"r²SCAN+rVV10": 0.0}, "binding_energy_eV": {"r²SCAN+rVV10": 2.75, "HSE06+rVV10": 2.2, "rev-vdW-DF2": 1.98, "RPBE": 1.19}, "deepest_minimum_over_the_solid_metal_eV": {"r²SCAN+rVV10": 1.38}, "deepest_minimum_over_an_adatom_on_the_perfect_sheet_eV": {"r²SCAN+rVV10": -2.13, "HSE06+rVV10": -1.95, "rev-vdW-DF2": -1.6, "RPBE": -1.29}}, "agreement": {"binding_energy": "The 4 functionals span 1.56 eV (57% of r²SCAN+rVV10's value), and agree on the sign."}, "landing_from_above": {"height_A": -0.0, "nearest_neighbours_A": {"C": [1.85, 1.85]}, "guest_hirshfeld_moment_muB": 0.0, "guest_bader_charge_e": 0.75, "sheet_bonds_opened": ["C–C from 1.74 to 2.50 Å"], "largest_move_of_a_sheet_atom_A": 0.38, "cell_moment_muB": {"r²SCAN+rVV10": 0.0, "HSE06+rVV10": 0.0, "rev-vdW-DF2": 0.0, "RPBE": 0.0}, "about_the_moments": "On the finer k-mesh r²SCAN+rVV10 gives the cell 0.68 μB, so these moments, and the splitting of any levels, come partly from the coarser one.", "work_function_of_the_upper_face_eV": 4.58}, "structures": {"about": "Cartesian positions in Å, from r²SCAN+rVV10, of the guest and of 24 of the sheet's atoms about its way.", "cell": [[14.728, 0.0, 0.0], [-7.364, 12.755, 0.0], [0.0, 0.0, 14.0]], "empty": ["C -0.87 2.08 0.00", "C -1.16 3.49 0.00", "C 1.37 -1.79 0.00", "C 2.44 -2.75 0.00", "C 2.23 -0.29 0.00", "C 3.61 -0.74 0.00", "C 0.87 2.08 0.00", "C 2.08 1.20 0.00", "C 0.00 4.28 0.00", "C 1.16 3.49 0.00", "C 3.71 -2.14 0.00", "C 3.50 2.02 0.00", "C -4.84 -0.02 0.00", "C -3.61 -0.74 0.00", "C -4.80 1.39 0.00", "C -2.44 -4.19 0.00", "C -3.71 -2.14 0.00", "C -2.44 -2.76 0.00", "C -2.24 -0.28 0.00", "C -3.50 2.02 0.00", "C -2.09 1.21 0.00", "C 0.00 -4.04 0.00", "C -1.37 -1.79 0.00", "C 0.00 -2.41 0.00"], "landing_from_above": ["Cu -0.64 -0.35 -0.01", "C -1.00 2.16 0.00", "C -1.18 3.55 0.00", "C 1.41 -1.89 0.00", "C 2.50 -2.80 0.00", "C 2.24 -0.31 0.00", "C 3.61 -0.77 0.00", "C 0.91 2.08 0.00", "C 2.10 1.20 0.00", "C 0.00 4.30 0.00", "C 1.15 3.50 0.00", "C 3.74 -2.16 0.00", "C 3.49 2.01 0.00", "C -4.88 0.02 -0.01", "C -3.63 -0.68 -0.01", "C -4.86 1.43 0.00", "C -2.42 -4.23 -0.01", "C -3.65 -2.11 -0.01", "C -2.40 -2.79 -0.01", "C -2.44 0.04 -0.01", "C -3.60 2.14 0.00", "C -2.29 1.43 0.00", "C 0.06 -4.17 0.00", "C -1.18 -2.12 -0.01", "C 0.11 -2.67 0.00"]}, "run_times": ["relaxation with r²SCAN+rVV10 in our DFT code (2 atoms): 4 s on 8 vCPUs (AMD EPYC).", "starting structures, relaxed by the learned potential PET-MAD-S 1.6 (68 atoms): 57 s on 4 vCPUs (AMD EPYC).", "r²SCAN+rVV10 relaxations in our DFT code, with searches for lower electronic states, 22 runs (68 to 69 atoms): 73 to 236 s each on 16 vCPUs (AMD EPYC).", "a search for resting places and paths, by the learned potential PET-MAD-S 1.6 (69 atoms): 83 s on 8 vCPUs (Intel Xeon).", "single points in our DFT code, with searches for lower electronic states, by r²SCAN+rVV10, rev-vdW-DF2, RPBE, 3 runs (1 to 69 atoms): 31 to 249 s each on 16 vCPUs (AMD EPYC).", "HSE06+rVV10 single point in our DFT code, started from r²SCAN+rVV10's, with searches for lower electronic states, 3 runs (1 to 69 atoms): 22 to 51 s each on one H200.", "r²SCAN+rVV10 relaxation of the solid metal in our DFT code (1 atoms): 8 s on 8 vCPUs (AMD EPYC)."]}